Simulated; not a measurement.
{"formula": "Na2Ba3(CN2)4", "space_group": "P2_1/c", "property": "relaxed structure and formation energy", "method": {"name": "r²SCAN", "program": "dft", "known_error": "On compounds other than oxides and halides in our tests, it missed measured formation enthalpies by 0.06 eV per atom and volumes by 1.6% on average. Its competing phases and elements may have used any of our builds. Put on one zero, their energies agreed within 0.13 meV per atom in nine of ten, but about one magnetic run in fifty ended in another state."}, "notes": ["A learned potential took the relaxation's first steps, and DFT finished it. No distortion of lower symmetry was looked for, except any that an order of spins or orbitals brings, so the crystal may be unstable against one.", "The hull is built from a list of measured and predicted phases of these elements, in the same method. Most of those were relaxed by a learned potential and then loosely by DFT, which in a few left the potential's cell as it was.", "A label such as Na1 counts that element's sites, in the structure's order.", "The formation energy is relative to bcc Na, bcc Ba, graphite and N₂ molecules.", "Our list of phases has no other structure of this formula, so none was compared.", "The gap in r²SCAN is typically 20 to 30% too narrow, by our tests."], "values": {"formation_energy_eV_per_atom": -0.856, "energy_above_hull_meV_per_atom": 0, "cohesive_energy_eV_per_atom": 5.39, "band_gap_eV": 3.77, "gap_is_direct": true, "least_direct_gap_eV": 3.77, "density_g_per_cm3": 3.89, "volume_Å3_per_atom": 15.5, "magnetic_order": "none", "dimensions_of_bonding": 3, "is_polar": false, "nearest_neighbours_Å": {"C–N": 1.23, "Na–N": 2.43, "Ba–N": 2.69}, "neighbours": {"Na1 and Na2": "6 N at 2.43 to 2.67 Å [NaN₆ octahedron, angles 81 to 96°]", "Ba1": "7 N at 2.84 to 3.09 Å and 5 C at 3.01 to 3.29 Å [1 more N at 3.36 Å]", "Ba2": "8 N at 2.69 to 3.31 Å and 4 C at 2.95 to 3.35 Å [3 more C at 3.47 to 3.57 Å]", "Ba3": "7 N at 2.69 to 3.12 Å and 1 C at 2.96 Å [1 more N at 3.22 Å]", "C1 and C2": "2 N at 1.23 Å (180° apart) and 2 Ba at 3.13 to 3.14 Å", "C3": "2 N at 1.23 Å (177° apart) and 1 Ba at 3.01 Å", "C4": "2 N at 1.23 Å (177° apart) and 4 Ba at 2.95 to 3.33 Å", "C5": "2 N at 1.23 Å (176° apart) and 3 Ba (1 at 2.96, 1 at 3.27 and 1 at 3.29 Å)", "N1 and N7": "1 C at 1.23 Å and 3 Ba at 2.69 to 2.85 Å", "N2, N5 and N8": "1 C at 1.23 Å, 2 Na at 2.43 to 2.64 Å and 2 Ba at 2.86 to 3.02 Å", "N3, N4 and N6": "1 C at 1.23 Å, 2 Na at 2.45 to 2.67 Å and 3 Ba at 2.84 to 3.12 Å"}, "shortest_distances_of_other_pairs_Å": {"Na–Na": 3.13, "Na–Ba": 3.58}, "lowest_mixture_of_other_formulas": [{"formula": "BaCN2", "space_group": "I4/mcm", "share_of_atoms": 0.706, "formation_energy_eV_per_atom": -0.941, "structure_is_from": "our own calculations"}, {"formula": "Na2CN2", "space_group": "C2/m", "share_of_atoms": 0.294, "formation_energy_eV_per_atom": -0.58, "structure_is_from": "the Materials Project"}], "energy_above_that_mixture_meV_per_atom": -22}, "structure": {"cell": {"a": 6.296, "b": 10.047, "c": 17.782, "beta": 110.41}, "sites": [["Na", "4e", 0.1088, 0.0228, 0.67], ["Na", "4e", 0.3889, 0.5209, 0.831], ["Ba", "4e", 0.106, 0.6277, 0.3567], ["Ba", "4e", 0.2345, 0.1894, 0.4934], ["Ba", "4e", 0.4127, 0.6801, 0.6541], ["C", "2a", 0, 0, 0], ["C", "2b", 0.5, 0, 0], ["C", "4e", 0.0445, 0.222, 0.7996], ["C", "4e", 0.2563, 0.604, 0.0023], ["C", "4e", 0.4399, 0.1745, 0.1912], ["N", "4e", 0.0625, 0.6165, 0.5105], ["N", "4e", 0.0641, 0.6205, 0.7281], ["N", "4e", 0.1498, 0.1739, 0.3241], ["N", "4e", 0.2436, 0.5808, 0.0688], ["N", "4e", 0.2683, 0.6199, 0.9353], ["N", "4e", 0.3319, 0.2238, 0.6625], ["N", "4e", 0.3947, 0.0772, 0.9463], ["N", "4e", 0.4482, 0.5766, 0.276]], "relaxed_in": "r²SCAN", "before_relaxation": {"source": "a calculated one from the Materials Project", "space_group": "P2_1/c", "cell": {"a": 6.419, "b": 10.137, "c": 17.962, "beta": 110.47}, "sites": [["Na", "4e", 0.1099, 0.0233, 0.67], ["Na", "4e", 0.3873, 0.5215, 0.8312], ["Ba", "4e", 0.1065, 0.6264, 0.3572], ["Ba", "4e", 0.2321, 0.1907, 0.4934], ["Ba", "4e", 0.414, 0.6802, 0.6536], ["C", "2a", 0, 0, 0], ["C", "2b", 0.5, 0, 0], ["C", "4e", 0.0431, 0.2226, 0.7995], ["C", "4e", 0.2579, 0.6043, 0.0024], ["C", "4e", 0.4396, 0.1733, 0.1908], ["N", "4e", 0.0641, 0.6159, 0.5116], ["N", "4e", 0.067, 0.6217, 0.7275], ["N", "4e", 0.1504, 0.1744, 0.324], ["N", "4e", 0.2426, 0.5807, 0.0683], ["N", "4e", 0.2724, 0.6218, 0.9361], ["N", "4e", 0.3284, 0.2266, 0.6621], ["N", "4e", 0.3948, 0.0775, 0.9468], ["N", "4e", 0.4459, 0.5763, 0.277]]}}, "notes_on_the_results": {"notes": ["Through its 6 N, each Na shares faces with 2 Na and 2 Ba, edges with 3 Ba, and corners with 4 Ba. Through its 7 N, Ba1 shares a face with 1 Na, edges with 2 Na and 3 Ba, and corners with 3 Na and 6 Ba. Through its 8 N, Ba2 shares faces with 2 Na, edges with 2 Na and 5 Ba, and corners with 2 Na and 6 Ba. Through its 7 N, Ba3 shares a face with 1 Na, edges with 2 Na and 4 Ba, and corners with 3 Na and 4 Ba. That count leaves out C.", "The relaxed crystal is itself among the listed phases, one from the Materials Project, and the Materials Project or the COD lists a sample in its space group.", "No moments survive from a start with parallel spins.", "The band gap is direct, at a point near k = (0, 0.37, 0). The valence bands are as high at Γ, to within 0.01 eV. Here k is in the reciprocal axes of the conventional cell."]}, "run_times": {"relaxation_and_ground_state": ["The learned potential PET-MAD, first guess at the structure, which DFT may not use (68 atoms): 19 s on 4 vCPUs (AMD EPYC).", "r²SCAN single point, 2 runs (68 atoms): 23 s (12 k-points, spin-polarised) and 26 s (40 k-points) on 16 vCPUs (AMD EPYC).", "r²SCAN relaxation (68 atoms, 12 k-points, 5 steps): 20 s on 16 vCPUs (AMD EPYC).", "r²SCAN single point with band energies, 3 runs (68 atoms, 12 k-points): from 26 s (bands at 18 k-points) to 38 s (bands at 36 k-points) on 16 vCPUs (AMD EPYC), summing to 92 s.", "Together these used 44 vCPU-minutes."]}}